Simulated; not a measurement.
{"material": "amorphous Bi₅₂Ta₄₈ oxide", "family": "optical oxide films and glasses", "design": {"base": "Bi", "second": "Ta", "second_percent": 48, "third": null, "third_percent": 0, "fourth": null, "fourth_percent": 0}, "nominal_atomic_percent": {"Bi": 17.45, "O": 66.44, "Ta": 16.11}, "method": "One cell of this glass, which learned potentials quenched from the melt and DFT then relaxed. One cell's values scatter about the glass's. Springs kept the hot anions from pairing. So fast a quench leaves more disorder than a real glass has, and the composition may really crystallise or unmix. VASP then calculated the cells in r²SCAN+rVV10 at one k-point, without spin. A cell counts as relaxed if no force is over 0.15 eV/Å. A learned potential proposes how the ions follow a strain or a field, and directions in which it slides are pinned. That can leave one cell's modulus a fifth too high. The moduli are Voigt's averages, an upper bound. Neighbours are counted within 1.32 times the cation's usual distance to its three nearest anions, and their means are over the cations. The mean bond length averages each kind of bond's median. The formation energy is from the elements' crystals and molecules, whose runs had their own cutoff and k-meshes, with no correction. The electrons' responses are plain r²SCAN's. The spectrum is of independent electrons on a finer mesh, with the empty bands raised by HSE06's shift. Tauc's line is fitted where α is 30,000 to 200,000 per cm, and no gap is given where it ends well below the cells' lowest transitions. The index is at 633 nm, from ε∞ in a finite field, with that spectrum's dispersion.", "check_against_measurements": {"summary": "Against measurements on dense films and bulk glasses of oxides and oxynitrides, this method's mean error, and its root-mean-square error in a change, were: density 1% low and 5% (45 cases); Young's modulus 18% low and 21% (29 cases); index 1% high and 3% (34 cases); dielectric constant κ 3% low and 37% (76 cases); Tauc gap 13% low and 23% (31 cases, and 1 with no value). Over amorphous materials of all sorts, they were 1% high and 2% for 50 bond lengths, and 1% high and 13% for 53 coordination numbers. No formation energy or thermal conductivity was compared.", "properties": {"density": {"bar": "met", "least_change_taken_as_resolved": "12%"}, "Young's modulus": {"bar": "missed, with an error in a change of 21% (23% among films), against a bar of 11% and 64% for predicting no change", "least_change_taken_as_resolved": "26%"}, "refractive index": {"bar": "missed, with an error in a change of 4.1% among films, against a bar of 3.5% and 19% for predicting no change", "least_change_taken_as_resolved": "7%"}, "dielectric constant κ": {"bar": "missed, with an error in a change of 37% (45% among films), against a bar of 15% and 90% for predicting no change", "least_change_taken_as_resolved": "57%"}, "Tauc gap": {"bar": "missed, with an error in a change of 23%, against a bar of 9% and 39% for predicting no change", "least_change_taken_as_resolved": "26%"}, "mean bond length": {"bar": "missed, with an error in a change of 2.7% among films, against a bar of 2% and 22% for predicting no change", "least_change_taken_as_resolved": "4%"}, "mean coordination number": {"bar": "missed, with an error in a change of 13% (15% among films), against a bar of 10% and 69% for predicting no change", "least_change_taken_as_resolved": "17%"}}}, "atoms_in_the_cell": {"Bi": 18, "O": 67, "Ta": 16}, "density_g_per_cm3": 8.268, "youngs_modulus_gpa": 63.477, "mean_coordination": 5.559, "mean_bond_length_angstrom": 2.143, "formation_energy_ev_per_atom": -2.299, "bulk_modulus_gpa": 54.087, "shear_modulus_gpa": 24.332, "failures": [], "structure_from_the_learned_potential": {"cubic_cell_side_angstrom": 11.68, "positions_angstrom": {"Bi": [[5.071, 5.94, 5.76], [7.026, 8.157, 11.624], [3.616, 2.844, 7.237], [2.579, 0.209, 4.231], [6.831, 2.855, 4.514], [0.214, 4.448, 8.639], [2.475, 7.265, 8.168], [6.433, 0.344, 6.811], [5.42, 1.344, 10.583], [9.948, 8.012, 8.773], [8.444, 9.132, 4.774], [3.899, 9.892, 0.999], [11.268, 3.652, 2.964], [4.686, 9.214, 4.667], [9.953, 11.235, 1.999], [9.193, 5.592, 5.746], [10.312, 7.545, 2.284], [3.462, 10.784, 8.109]], "O": [[7.951, 9.976, 6.729], [4.91, 8.268, 11.622], [0.995, 11.067, 0.14], [2.199, 0.792, 2.119], [4.231, 11.096, 3.261], [1.826, 8.877, 9.777], [3.565, 5.611, 0.915], [3.815, 7.458, 6.499], [5.331, 2.064, 5.869], [7.766, 4.157, 9.443], [0.042, 2.019, 0.876], [6.344, 4.825, 3.407], [1.537, 3.547, 4.09], [6.558, 10.399, 4.199], [10.37, 2.056, 8.895], [0.019, 10.791, 9.148], [8.673, 6.748, 3.433], [8.982, 4.025, 3.205], [8.764, 7.471, 6.79], [1.631, 6.65, 4.796], [0.617, 8.127, 0.437], [4.366, 6.598, 3.769], [9.096, 6.311, 0.894], [6.282, 6.606, 7.974], [0.886, 3.433, 6.86], [3.233, 4.662, 6.007], [0.736, 1.49, 10.173], [2.511, 3.059, 0.211], [5.733, 11.092, 0.927], [5.797, 1.678, 2.99], [7.593, 4.112, 6.612], [10.985, 0.244, 6.67], [2.603, 3.829, 9.13], [7.065, 6.269, 10.603], [6.465, 6.689, 1.525], [9.537, 0.657, 11.496], [1.352, 8.738, 6.956], [3.925, 11.016, 6.076], [5.004, 3.448, 10.554], [9.132, 9.276, 1.96], [7.574, 1.626, 8.127], [5.526, 9.591, 8.055], [11.157, 4.982, 4.786], [1.859, 9.818, 4.194], [2.849, 7.856, 1.758], [5.197, 4.122, 7.886], [9.96, 4.727, 7.676], [1.92, 0.712, 7.71], [7.936, 8.513, 9.205], [7.926, 0.922, 5.205], [10.011, 3.735, 11.103], [10.953, 8.309, 4.687], [8.039, 0.242, 2.274], [9.855, 6.267, 9.95], [6.371, 8.03, 5.643], [10.755, 1.666, 3.841], [0.628, 5.695, 1.882], [7.667, 4.26, 0.726], [9.781, 10.882, 4.279], [3.502, 0.65, 11.179], [10.344, 9.113, 10.642], [4.738, 0.831, 8.596], [0.873, 6.022, 7.374], [5.101, 8.799, 2.45], [9.646, 2.498, 6.307], [1.727, 5.731, 10.762], [4.397, 5.852, 9.945]], "Ta": [[0.174, 0.705, 8.317], [10.645, 1.968, 10.97], [3.274, 4.4, 10.771], [1.05, 8.376, 5.146], [6.934, 8.513, 7.533], [4.614, 6.922, 1.994], [5.985, 5.205, 9.177], [1.713, 6.606, 0.783], [9.86, 0.887, 5.254], [8.661, 3.136, 7.8], [1.315, 4.743, 5.479], [6.247, 11.61, 2.682], [7.823, 5.254, 2.362], [0.458, 9.589, 10.787], [8.699, 5.163, 11.004], [1.854, 1.233, 0.378]]}}, "structure_relaxed_by_dft": {"cubic_cell_side_angstrom": 11.579, "positions_angstrom": {"Bi": [[4.996, 5.955, 5.876], [7.137, 8.319, 11.395], [3.48, 2.8, 7.289], [2.675, 0.242, 4.263], [6.434, 3.024, 4.489], [0.123, 4.383, 8.641], [2.388, 7.104, 8.212], [6.25, 0.298, 6.677], [5.441, 1.215, 10.449], [9.969, 7.958, 8.624], [8.375, 9.061, 4.628], [4.02, 9.737, 0.885], [11.149, 3.664, 2.9], [4.683, 9.092, 4.507], [9.925, 11.206, 1.969], [9.023, 5.487, 5.685], [10.291, 7.511, 2.294], [3.433, 10.563, 8.041]], "O": [[7.94, 9.93, 6.626], [5.134, 8.744, 10.956], [0.912, 10.939, 0.188], [2.204, 0.74, 2.128], [4.287, 11.006, 3.204], [1.798, 8.698, 9.748], [3.581, 5.379, 1.049], [3.747, 7.498, 6.587], [5.021, 1.947, 5.794], [7.703, 4.081, 9.384], [0.049, 1.981, 0.871], [5.912, 5.056, 2.937], [1.42, 3.529, 4.001], [6.582, 10.35, 4.119], [10.243, 1.959, 8.802], [11.51, 10.571, 9.083], [8.585, 6.66, 3.364], [8.443, 3.974, 3.398], [8.722, 7.373, 6.843], [1.573, 6.59, 4.806], [0.71, 8.059, 0.609], [4.269, 6.738, 3.945], [9.137, 6.181, 0.898], [6.208, 6.605, 7.938], [0.865, 3.349, 6.832], [3.141, 4.6, 5.949], [0.738, 1.4, 10.043], [2.526, 2.956, 0.241], [5.786, 11.092, 0.912], [5.669, 1.793, 2.879], [7.426, 3.973, 6.565], [10.754, 0.213, 6.572], [2.57, 3.9, 9.115], [7.213, 6.3, 10.398], [6.472, 6.693, 1.238], [9.473, 0.522, 11.388], [1.269, 8.643, 7.002], [3.941, 10.859, 6.01], [5.0, 3.346, 10.453], [9.039, 9.229, 2.009], [7.418, 1.534, 8.112], [5.561, 9.642, 7.946], [10.962, 4.938, 4.748], [1.933, 9.721, 4.233], [3.087, 7.674, 1.663], [5.085, 4.188, 7.838], [9.787, 4.643, 7.634], [1.85, 0.571, 7.568], [7.955, 8.534, 9.141], [7.689, 1.224, 4.984], [9.99, 3.662, 10.922], [10.858, 8.303, 4.637], [8.037, 0.43, 2.225], [10.013, 6.151, 9.804], [6.347, 7.941, 5.618], [10.64, 1.667, 3.76], [0.634, 5.621, 2.019], [7.689, 4.176, 0.658], [9.584, 10.845, 4.244], [3.488, 0.528, 11.056], [10.245, 8.888, 10.71], [4.647, 0.788, 8.467], [0.746, 5.935, 7.286], [5.257, 8.578, 2.318], [9.568, 2.504, 6.274], [1.749, 5.674, 10.772], [4.47, 5.831, 10.068]], "Ta": [[0.104, 0.58, 8.192], [10.566, 1.868, 10.852], [3.326, 4.329, 10.779], [1.044, 8.33, 5.175], [6.939, 8.497, 7.463], [4.76, 6.613, 2.147], [5.974, 5.186, 9.159], [1.772, 6.49, 0.896], [9.645, 0.976, 5.147], [8.508, 3.041, 7.774], [1.242, 4.695, 5.483], [6.257, 0.061, 2.656], [7.685, 5.26, 2.223], [0.431, 9.436, 10.763], [8.74, 5.154, 10.858], [1.87, 1.149, 0.388]]}}, "run_times": ["melt and quench on the learned potential PET-MAD-S 1.6 (with VASP's single points, to correct its pressure), 6 runs (101 to 102 atoms): 3,741 to 8,051 s each on 4 vCPUs (AMD EPYC, Intel Xeon).", "r²SCAN+rVV10 relaxation in VASP, 6 runs (101 to 102 atoms): 753 to 2,518 s each on 16 vCPUs (AMD EPYC, Intel Xeon).", "r²SCAN response to a field in VASP, with no result: 4,116 s on 16 vCPUs (Intel Xeon).", "r²SCAN+rVV10 elastic constants in VASP, 6 runs (101 to 102 atoms): 798 to 1,550 s each on 16 vCPUs (AMD EPYC, Intel Xeon).", "HSE06 levels in VASP, 4 runs (101 to 102 atoms): 296 to 462 s each on 16 vCPUs (AMD EPYC, Intel Xeon).", "r²SCAN optical spectrum in VASP, 4 runs (101 to 102 atoms): 510 to 1,076 s each on 16 vCPUs (AMD EPYC, Intel Xeon).", "r²SCAN response to a field in VASP, 3 runs (101 to 102 atoms): 2,957 to 4,947 s each on 16 vCPUs (AMD EPYC).", "r²SCAN response to a field in VASP (again, by damped steps, as the Born charges had missed their sum rule), with no result: 5,445 s on 16 vCPUs (AMD EPYC).", "r²SCAN response to a field in VASP (again, by damped steps, as the Born charges had missed their sum rule), 2 runs (101 atoms): 1,903 to 5,713 s each on 16 vCPUs (AMD EPYC, Intel Xeon).", "r²SCAN+rVV10 force constants in VASP, 2 runs (101 atoms): 392 to 532 s each on 16 vCPUs (Intel Xeon)."]}